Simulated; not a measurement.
{"formula": "Ca2EuCu2O4Cl2", "space_group": "I4/mmm", "property": "Mössbauer parameters", "of": {"nucleus": "151Eu"}, "method": {"name": "r²SCAN", "program": "dft", "known_error": "In our tests its isomer shifts missed 26 measured ones by 1.3 mm/s on average, of a range of 14."}, "notes": ["The parameters are for atoms at rest. Velocities are for the γ ray of 21.54 keV. They are calculated without the U, on the structure and in the magnetic order that r²SCAN+U gave. The coupling is eQVzz, for the ground level's tabulated quadrupole moment Q of +903 mb (Stone, IAEA, INDC(NDS)-0833, 2021).", "The isomer shift is against EuF₃, from the density at the nucleus by a straight line that is fitted to the measured shifts of 26 sites. It spreads the shifts of Eu(II) about half as widely again as they are measured. For Eu(III) it has held only in oxides and a fluoride. Beside Cl and Br, r²SCAN left that ion partly divalent, and its shift 4 mm/s too low. We haven't compared this nucleus's calculated couplings with measured ones.", "Spin–orbit coupling is left out, which can move the gradients at and beside Eu. In our tests it moved some heavy elements' by next to nothing, and Bi's in Bi₂Se₃ by over half.", "The gradients are those of the magnetic state, whose order, uneven filling of the orbitals or slight distortion can give a site a gradient or an asymmetry that the structure's symmetry forbids.", "In a metal, Eu that is really trivalent or of intermediate valence can come out too nearly divalent, with a shift that is several mm/s too low.", "The remaining notes are on the crystal's structure and ground state.", "r²SCAN puts Eu's filled 4f levels too high, which narrows the gap of a compound of divalent Eu or closes it, and its volume can be 5% too small. It also binds trivalent Eu too weakly, by about 0.6 eV for each Eu atom beyond its usual error, in our test against measurement.", "r²SCAN+U can choose the wrong magnetic order, or give one to a crystal that really has none."], "caution": "The crystal's structure or ground state is in some doubt; see the notes after the results.", "structure": {"cell": {"a": 3.92, "c": 21.22}, "sites": [["Ca", "4e", 0, 0, 0.1492], ["Eu", "2a", 0, 0, 0], ["Cu", "4e", 0, 0, 0.4258], ["O", "8g", 0, 0.5, 0.0756], ["Cl", "4e", 0, 0, 0.2969]], "relaxed_in": "r²SCAN+U (U = 3 eV on Cu)", "starting_structure": "a calculated one from the Open Quantum Materials Database"}, "values": {"sites": {"Eu": {"isomer_shift_mm_per_s": -5.2, "quadrupole_coupling_mm_per_s": null}}}, "ground_state": {"method": "r²SCAN+U", "program": "dft", "energy_above_hull_meV_per_atom": 44, "magnetic_order": "antiferromagnetic"}, "notes_on_the_results": {"notes": ["At Eu the calculation gives a quadrupole coupling eQVzz of −4.91 mm/s, from Vzz = −3.90 along c and η = 0.13, with Vzz in 10²¹ V/m².", "No quadrupole coupling is given as a value, since the f shell isn't half full, and this calculation can't be relied on for which of its orbitals are filled.", "No hyperfine field is given, since in our tests at Eu and Gd its contact part was 3 to 8 times the whole measured field.", "The remaining notes are on the crystal's structure and ground state.", "Its Eu has a moment of about 6 μB, which marks it as trivalent, or nearly so. The real trivalent ion has no moment in its ground state, since its orbital moment, which is left out here, cancels its spin. r²SCAN+U also puts its one empty majority-spin 4f level at or just above the Fermi level, which closes any real gap or makes it far too narrow.", "The electrons with a U may settle in several states, and this is the lowest that a search found in this cell.", "The crystal comes out as a metal with its U, which suits insulators: a U favours moments, and an order of charges or orbitals that would open a gap can be missed."]}, "run_times": {"this_property": ["r²SCAN single point (22 atoms, 36 k-points, spin-polarised): 3.6 min on 4 vCPUs (Intel Xeon).", "r²SCAN single point (22 atoms, 320 k-points, spin-polarised): 4.6 min on 16 vCPUs (Intel Xeon).", "r²SCAN single point with electric field gradients, 2 runs (22 atoms, spin-polarised): 5.5 min (320 k-points) and 5.7 min (640 k-points) on 16 vCPUs (Intel Xeon).", "Together these used 4.5 vCPU-hours."]}}